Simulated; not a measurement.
{"formula": "Cs2MgS2", "space_group": "Ibam", "property": "spin–orbit splittings at the band edges", "method": {"name": "r²SCAN with spin–orbit coupling", "program": "dft", "known_error": "In our tests on 11 semiconductors with no atom heavier than tellurium, r²SCAN's split-off energies were typically 5% under the measured ones (in Carrier and Wei, arXiv:cond-mat/0403409), while its gaps are usually too narrow, and its spin splittings have had only one test against measurement (Sakano et al., arXiv:1205.3005)."}, "notes": ["The bands, and so the gap, were made self-consistent with spin–orbit coupling, with no atom moved.", "The crystal has an inversion, which with time reversal keeps every level twofold, so no band's spins are split.", "Coordinates of k are in the reciprocal axes of the conventional cell.", "The remaining notes are on the crystal's structure and ground state.", "The gap in r²SCAN+rVV10 is typically 20 to 30% too narrow, by our tests."], "values": {"r²SCAN_gap_without_the_coupling_eV": 3.44, "r²SCAN_gap_with_the_coupling_eV": 3.44, "valence_top_at": "zone-boundary point k = (0, 1, 0)", "conduction_bottom_at": "Γ", "valence_spin_splitting_meV": 0, "valence_spin_splitting_coefficient_α_eV_Å": 0, "conduction_spin_splitting_meV": 0, "conduction_spin_splitting_coefficient_α_eV_Å": 0}, "structure": {"cell": {"a": 7.344, "b": 13.801, "c": 6.482}, "sites": [["Cs", "8j", 0.1548, 0.3489, 0], ["Mg", "4a", 0, 0, 0.25], ["S", "8j", 0.1788, 0.0956, 0]], "relaxed_in": "r²SCAN+rVV10", "starting_structure": "a calculated one, made by putting other elements into a structure from the Materials Project or the Crystallography Open Database and relaxing it with the learned potential PET-OMat"}, "ground_state": {"method": "r²SCAN+rVV10", "program": "dft", "energy_above_hull_meV_per_atom": 0, "magnetic_order": "none"}, "notes_on_the_results": {"notes": ["Without the coupling, neither edge is a threefold level that lies clear of the other bands, so no split-off energy is given."]}, "run_times": {"this_property": ["r²SCAN single point, 2 runs (10 atoms): 6 s (32 k-points) and 10 s (135 k-points) on 4 vCPUs (AMD EPYC).", "r²SCAN single point with band energies, 3 runs (10 atoms, 32 k-points): from 10 s (bands at 17 k-points) to 21 s (bands at 61 k-points) on 4 vCPUs (Intel Xeon), summing to 41 s.", "r²SCAN+SOC single point with band energies (10 atoms, 32 k-points, with a search for the band edges over many further k-points): 12 s on 16 vCPUs (AMD EPYC).", "Together these used 7.0 vCPU-minutes."]}}